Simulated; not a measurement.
{"formula": "NaNiO2", "space_group": "C2/m", "property": "relaxed structure and ground state", "method": {"name": "AM05", "program": "VASP 6.6.1", "in_general": "The crystal is relaxed with density functional theory in VASP, a plane-wave PAW code, using AM05, a GGA functional, with spin. DFT starts from a learned potential's guess (PET-MAD or PET-OMat) where that lies near the starting structure, and from the starting structure too where the guess goes far. A few collinear magnetic orders are tried wherever a moment survives, and the relaxation keeps the starting symmetry unless such an order lowers it. All this is at 0 K, for perfectly ordered crystals, without zero-point energy, spin–orbit coupling, a Hubbard U or long-range dispersion forces. VASP gives the energies, forces and stresses, and our own optimiser moves the atoms and the cell, with the stress corrected for the finite cutoff.", "caveats": ["The ground state's runs didn't search the filling of the open d or f shell, so a state of lower energy, perhaps with a gap, may have been missed."]}, "structure": {"cell": {"a": 5.424, "b": 2.82, "c": 5.558, "beta": 111.26}, "sites": [["Na", "2a", 0, 0, 0], ["Ni", "2d", 0, 0.5, 0.5], ["O", "4i", 0.2101, 0, 0.6927]], "relaxed_in": "AM05", "starting_structure": "a measured one from the Crystallography Open Database", "before_relaxation": {"space_group": "C2/m", "cell": {"a": 5.33, "b": 2.86, "c": 5.59, "beta": 110.5}, "sites": [["Na", "2a", 0, 0, 0], ["Ni", "2d", 0, 0.5, 0.5], ["O", "4i", 0.222, 0, 0.705]]}}, "values": {"volume_Å3_per_atom": 9.9, "density_g_per_cm3": 4.77, "band_gap_eV": 0.08, "least_direct_gap_eV": 0.35, "magnetic_order": "antiferromagnetic", "net_spin_moment_μB_per_formula_unit": 0.0, "largest_atomic_spin_moment_μB": 0.62}, "measured": ["Measured at an unlisted temperature: a = 5.330 Å, b = 2.860 Å, c = 5.590 Å and β = 110.50° (Dyer et al., Journal of the American Chemical Society 76, 1499, 1954; COD 4124638). The relaxed volume is 0.7% smaller. In the measured cell, the relaxed fractional coordinates put every atom within 0.08 Å of its measured place."], "notes_on_the_results": {"notes": ["Relaxed NaNiO₂: space group C2/m, 4 atoms in the primitive cell, 9.90 Å³ per atom, 4.77 g/cm³", "Neighbours: Na has 6 O (4 at 2.33 and 2 at 2.37 Å) [NaO₆ octahedron, angles 74 to 106°]. Ni has 6 O (4 at 1.88 and 2 at 2.20 Å) [NiO₆ octahedron, uneven bonds, angles 83 to 97°]. O has 3 Ni (2 at 1.88 and 1 at 2.20 Å, the nearest two 97° apart) and 3 Na (2 at 2.33 and 1 at 2.37 Å). The shortest Na–Na distance is 2.82 Å, Ni–Ni 2.82 Å and Na–Ni 3.10 Å.", "Elemental O couldn't be calculated in AM05, so there is no formation energy.", "Magnetism: undecided, since the lowest states are too close to rank with confidence. One has a net moment of 1.0 μB per formula unit, and the results here are for another, which is antiferromagnetic, with no net moment. Spins are parallel out to 2.82 Å, and opposed in half of the Ni–Ni pairs at 3.06 Å. The spins form (1 0 −1) layers 2.3 Å apart, two up and two down. The moments within atomic spheres, whose radii are about 0.4 of each atom's shortest bond and so grow with it, are Ni ±0.62; O ±0.14 and ±0.11 μB.", "This is the lowest state found from 13 collinear starts. On the structure relaxed from parallel spins, rougher runs with fewer k-points give the states these energies in meV per Ni, by the share of Ni–Ni pairs that are opposed: this order (none at 2.83 Å, half at 3.05 Å and 2/3 at 5.42 Å), −1.9; none at 2.83 Å, none at 3.05 Å and 2/3 at 5.42 Å, −0.9; none at 2.83 Å, none at 3.05 Å and 1/3 at 5.42 Å, −0.5; parallel, 0; all at 2.83 Å, half at 3.05 Å and 1/3 at 5.42 Å, +4.4. With each relaxed and with the full k-points, this state lies 2.4 meV per Ni below parallel spins. The list leaves out further states, from +0.2 up.", "This order shifts atoms by up to 0.01 Å, which is averaged out in the structure above. Before that averaging, Ni has 6 O (4 at 1.88, 1 at 2.18 and 1 at 2.22 Å).", "Band gap (AM05): 0.08 eV, indirect. The least direct gap is 0.35 eV. That is in the zone of the magnetic cell, which is 4 times as large as the crystal's primitive cell and folds its bands."]}, "run_times": {"this_calculation": ["VASP, AM05 single point, 17 runs: from 18 s (4 atoms, 120 k-points, spin-polarised, light settings) to 4.9 min (8 atoms, 1,600 k-points, spin-polarised) on 16 vCPUs, summing to 14 min.", "VASP, AM05 single point, 8 runs (16 atoms, spin-polarised): from 86 s (5×5×5 k-mesh, light settings) to 13 min (800 k-points) on 32 vCPUs (AMD EPYC), summing to 25 min.", "The learned potential PET-OMat, finite-difference Hessian to precondition DFT's relaxation, 5 runs: from 8 s (8 atoms) to 10 s (16 atoms) on 4 vCPUs (AMD EPYC), summing to 46 s.", "VASP, AM05 relaxation, 4 runs (spin-polarised): from 2.5 min (4 atoms, 540 k-points, 4 steps) to 20 min (8 atoms, 1,600 k-points, 3 steps) on 16 vCPUs (AMD EPYC), summing to 52 min.", "VASP, AM05 relaxation (16 atoms, 800 k-points, spin-polarised, 4 steps): 22 min on 32 vCPUs (Intel Xeon).", "VASP, AM05 single point with band energies (16 atoms, 800 k-points, bands at 304 k-points, spin-polarised): 19 min on 32 vCPUs (AMD EPYC).", "Together these used 53 vCPU-hours."]}}